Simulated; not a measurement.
{"formula": "KLiPbCl4", "space_group": "P2_1/m", "property": "orbital make-up of the electronic states", "method": {"name": "r²SCAN+rVV10, with Löwdin's projections of the states", "program": "our DFT code", "known_error": "In our tests on 61 crystals, our DFT code and VASP agreed within 0.05 eV on a centre and 1 point on a share nine times in ten, but another choice of orbitals often changes a share by 10 to 60% of itself, and typically moves a centre by 0.1 eV, or by 0.3 for an early metal's d and 0.7 for a metal's p."}, "notes": ["Our DFT code projects the states on free atoms' orbitals, made orthogonal by Löwdin's method, and our own script averages over energy, so counts and shares are approximate.", "A shell's centre is the mean energy of the middle 80% of its filled states, over all its element's atoms, and its marks are the means around their 10% and 90% points. Its count includes its share of the bonds, so a formally empty shell has one too.", "Energies are from the valence-band top, and states are counted down to −17 eV. A shell may have gaps between its marks, so its centre is a mean and needn't be a level. Weight in a distant band can pull a mark far out, and the centre too.", "The shares of the highest filled and the lowest empty state are means over any states that are degenerate with them. Those within 0.3 eV can differ, since a flatter band nearby can outweigh that state.", "The rest of the states lies in shells that aren't named, such as most elements' outer s, or in no orbital, as between the atoms. Most metals' empty p shells aren't projected on, so their neighbours' counts and shares take in part of that weight.", "These states are calculated without spin–orbit coupling, which would split Pb 6p.", "The remaining notes are on the crystal's structure and ground state.", "Without spin–orbit coupling, the gap in r²SCAN+rVV10 of a halide of Tl or Pb is typically about 10% too narrow.", "With spin–orbit coupling a gap in r²SCAN+rVV10 is usually too narrow, so it needn't be nearer the real one than the gap without."], "structure": {"cell": {"a": 6.677, "b": 6.757, "c": 8.473, "beta": 108.54}, "sites": [["K", "2e", 0.2399, 0.25, 0.435], ["Li", "2e", 0.7253, 0.25, 0.807], ["Pb", "2e", 0.272, 0.25, 0.9415], ["Cl", "2e", 0.93, 0.25, 0.6377], ["Cl", "2e", 0.9281, 0.25, 0.0822], ["Cl", "4f", 0.5139, 0.4957, 0.2368]], "relaxed_in": "r²SCAN+rVV10", "starting_structure": "a calculated one from the Alexandria database"}, "values": {"filled_shells": {"K 3p": {"electrons_per_atom": 6.0, "centre_eV": -11.65, "lower_mark_eV": -11.7, "upper_mark_eV": -11.6}, "Pb 6s": {"electrons_per_atom": 2.0, "centre_eV": -5.8, "lower_mark_eV": -6.9, "upper_mark_eV": -0.3}, "Pb 6p": {"electrons_per_atom": 1.2, "centre_eV": null, "lower_mark_eV": null, "upper_mark_eV": -1.7}, "Cl 3p": {"electrons_per_atom": 5.6, "centre_eV": -1.49, "lower_mark_eV": -2.6, "upper_mark_eV": -0.6}}, "shares_within_0.3_eV_of_the_valence_band_top_percent": {"Cl 3p": 82, "Pb 6s": 16, "the rest": 1}, "shares_within_0.3_eV_of_the_conduction_band_bottom_percent": {"Pb 6p": 77, "Cl 3p": 13, "the rest": 10}, "shares_of_the_highest_filled_state_percent": {"Cl 3p": 83, "Pb 6s": 16, "the rest": 1}, "shares_of_the_lowest_empty_state_percent": {"Pb 6p": 76, "Cl 3p": 13, "the rest": 12}}, "ground_state": {"method": "r²SCAN+rVV10", "program": "our DFT code", "energy_above_hull_meV_per_atom": 44, "magnetic_order": "none"}, "notes_on_the_results": {"notes": ["Part of Pb 6p lies far down, among the s bands, which pull its lower mark down to −13.8 eV, and can pull its centre too, which comes out at −3.88 eV, so neither is given as a value.", "The highest energy at which K 3p holds most of the states is −11.58 eV, and the next band begins 4.85 eV above that."]}, "run_times": {"this_property": ["Our DFT code, r²SCAN+rVV10 single point with density of states (14 atoms, 48 k-points, 504-point k-mesh for the density of states): 38 s on 16 vCPUs (Intel Xeon)."]}}